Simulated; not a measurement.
{"material": "amorphous Si₀.₇Be₀.₃O₁.₇ on monolayer MoS₂", "family": "amorphous insulators on monolayer channels", "design": {"channel": "MoS2", "host": "Si", "guest": "Be", "share": 0.3, "nitrogen": 0}, "what": "one cell of amorphous Si₀.₇Be₀.₃O₁.₇", "formula": "Be14O78Si32", "method": "Quenched from the melt with the learned potential PET-MAD, which also gave the vibrations, and relaxed with its cell in r²SCAN (our DFT code). The gap with vibrations is from one snapshot, so its difference from the gap at rest is noisy. A gap is at Γ. It passes over one filled level for every 20 anions, and up to as many empty ones that are spread over fewer than ten atoms. The optical permittivity is from r²SCAN in VASP.", "check_against_measurements": {"summary": "This method failed its check, against 20 barriers for holes by photoemission on MoS₂ and WS₂ of one or more layers. A change of insulator was 1.31 eV off (root mean square), where 0.5 was allowed and predicting no change gives 1.28. The values were 1.0 eV off, and the worst, one each of TiO₂ and ZnO, 2.5 eV. Three changes of channel on silica were 0.95 eV off, against 0.57. Six conduction edges by internal photoemission were from 0.4 eV too low to 1.4 eV too high. These figures are from before hydrogen was tethered to the anions in the melt. The channel's gap, which the barrier for electrons subtracts, is unchecked, as are the density, the permittivity and the bonds.", "properties": {}}, "caveats": ["By our own rule, a cell is partly crystallised if its cations' strongest Bragg peak is over half a perfect crystal's. Glassy ones have 0.15 to 0.4 of it, and some lie between.", "The hybrid's gaps of these glasses can miss those of real films by about 2 eV either way. Silica's is 9.9 eV against a measured 8.9 (Afanas'ev and Stesmans, 2000)."], "quench_ps": 13.8, "partly_crystallised": false, "density_g_cm3": 2.19, "optical_permittivity_zz": 2.211, "gap_ev": {"r2scan": 5.187, "hse06": 6.278, "dielectric_dependent_pbe0": 9.069, "dielectric_dependent_pbe0_with_vibrations": 8.449}, "cations": {"Be": {"anions_around": 3.071, "median_bond_angstrom": 1.573}, "Si": {"anions_around": 4.0, "median_bond_angstrom": 1.619}}, "largest_force_left_ev_angstrom": 0.049, "structure_from_learned_potential": {"lattice_angstrom": [[11.969, 0.0, 0.0], [0.0, 11.969, 0.0], [0.0, 0.0, 11.969]], "sites_fractional": [["O", 0.8242, 0.3219, 0.2483], ["O", 0.5544, 0.6084, 0.3925], ["Si", 0.8434, 0.0763, 0.7169], ["O", 0.189, 0.6436, 0.9618], ["Si", 0.2124, 0.7492, 0.0437], ["O", 0.1669, 0.4082, 0.3492], ["O", 0.8844, 0.1965, 0.7614], ["Si", 0.815, 0.517, 0.893], ["Be", 0.0747, 0.9682, 0.3596], ["O", 0.0771, 0.6096, 0.4336], ["O", 0.6019, 0.342, 0.706], ["O", 0.5973, 0.817, 0.36], ["Si", 0.8041, 0.2473, 0.1377], ["Be", 0.1535, 0.5104, 0.4382], ["O", 0.6592, 0.9635, 0.2294], ["Be", 0.3737, 0.0955, 0.0526], ["O", 0.0883, 0.8446, 0.3437], ["O", 0.651, 0.4193, 0.3322], ["O", 0.7943, 0.5454, 0.228], ["Be", 0.2802, 0.3702, 0.6028], ["O", 0.0508, 0.3393, 0.7411], ["O", 0.9458, 0.7002, 0.256], ["O", 0.7903, 0.0035, 0.8157], ["Si", 0.0496, 0.7851, 0.2324], ["O", 0.824, 0.116, 0.1586], ["O", 0.9517, 0.9465, 0.9456], ["Be", 0.157, 0.2952, 0.4241], ["O", 0.8859, 0.3604, 0.6033], ["O", 0.2917, 0.0853, 0.1734], ["O", 0.0451, 0.2469, 0.392], ["O", 0.7725, 0.873, 0.6023], ["Be", 0.5169, 0.037, 0.5525], ["Si", 0.956, 0.2743, 0.6761], ["O", 0.1195, 0.6714, 0.6348], ["O", 0.8379, 0.1519, 0.4249], ["O", 0.7575, 0.8333, 0.9474], ["Be", 0.0675, 0.0528, 0.5887], ["Si", 0.1529, 0.3776, 0.212], ["O", 0.4631, 0.5833, 0.0614], ["O", 0.3413, 0.3828, 0.7071], ["Si", 0.6702, 0.7445, 0.8874], ["O", 0.7533, 0.1007, 0.6211], ["Si", 0.6439, 0.8404, 0.6388], ["O", 0.2149, 0.488, 0.562], ["O", 0.2448, 0.2709, 0.5227], ["O", 0.4653, 0.0371, 0.3036], ["Si", 0.3969, 0.3697, 0.2007], ["O", 0.3975, 0.2511, 0.2652], ["Si", 0.2004, 0.5721, 0.671], ["O", 0.3103, 0.0907, 0.9513], ["Si", 0.9714, 0.1552, 0.4497], ["O", 0.559, 0.9396, 0.619], ["Si", 0.0202, 0.6651, 0.5416], ["Si", 0.8511, 0.8962, 0.8737], ["O", 0.8806, 0.504, 0.0139], ["O", 0.8995, 0.2901, 0.0528], ["O", 0.7284, 0.412, 0.8782], ["O", 0.4409, 0.457, 0.2931], ["O", 0.5263, 0.7867, 0.1547], ["Si", 0.8453, 0.4759, 0.5469], ["Si", 0.5395, 0.4757, 0.3819], ["O", 0.1512, 0.8569, 0.9888], ["O", 0.1525, 0.7248, 0.1636], ["O", 0.6486, 0.7899, 0.7631], ["O", 0.3454, 0.77, 0.0455], ["Si", 0.609, 0.3666, 0.8387], ["Si", 0.2863, 0.1331, 0.526], ["O", 0.7132, 0.4834, 0.578], ["O", 0.7339, 0.6258, 0.8922], ["O", 0.1079, 0.0589, 0.0532], ["Si", 0.4703, 0.7153, 0.0518], ["O", 0.9703, 0.792, 0.5538], ["O", 0.9171, 0.5838, 0.5802], ["Be", 0.1942, 0.1074, 0.923], ["Si", 0.6246, 0.3787, 0.5793], ["Si", 0.5538, 0.2466, 0.0434], ["O", 0.9966, 0.8771, 0.1438], ["O", 0.143, 0.2456, 0.1814], ["O", 0.55, 0.7465, 0.9463], ["O", 0.0523, 0.3868, 0.9344], ["O", 0.6254, 0.0693, 0.4477], ["O", 0.2745, 0.4128, 0.1622], ["O", 0.3213, 0.4705, 0.9186], ["Be", 0.0238, 0.4529, 0.8134], ["Si", 0.3652, 0.1205, 0.2876], ["O", 0.899, 0.8146, 0.7739], ["Si", 0.6351, 0.7075, 0.4325], ["Si", 0.2418, 0.5656, 0.8686], ["O", 0.0197, 0.0282, 0.4621], ["O", 0.4916, 0.1364, 0.0803], ["O", 0.0865, 0.0508, 0.2662], ["Si", 0.7235, 0.1485, 0.499], ["O", 0.3008, 0.6191, 0.7532], ["O", 0.7417, 0.7609, 0.1959], ["O", 0.1105, 0.1642, 0.8572], ["O", 0.6753, 0.2725, 0.5131], ["O", 0.9465, 0.992, 0.6635], ["O", 0.7649, 0.6828, 0.396], ["O", 0.4144, 0.1102, 0.5562], ["O", 0.1937, 0.0643, 0.5927], ["Si", 0.0506, 0.9347, 0.0348], ["Be", 0.0825, 0.2805, 0.8575], ["Be", 0.4445, 0.4819, 0.9866], ["O", 0.6743, 0.2645, 0.1031], ["Si", 0.1524, 0.1113, 0.1724], ["O", 0.9988, 0.18, 0.5863], ["O", 0.6157, 0.7321, 0.561], ["O", 0.8578, 0.4543, 0.4144], ["O", 0.4721, 0.3594, 0.0826], ["O", 0.2752, 0.1145, 0.3882], ["O", 0.139, 0.5185, 0.7865], ["O", 0.5771, 0.256, 0.9104], ["Be", 0.5831, 0.0221, 0.3343], ["Be", 0.3899, 0.4239, 0.8104], ["O", 0.5075, 0.4521, 0.8675], ["O", 0.0471, 0.4363, 0.1514], ["Be", 0.7535, 0.024, 0.1788], ["Si", 0.8165, 0.6722, 0.2684], ["Si", 0.899, 0.8593, 0.6449], ["Si", 0.7821, 0.4349, 0.3054], ["Si", 0.6282, 0.8269, 0.2283], ["Si", 0.9706, 0.4058, 0.041], ["O", 0.9103, 0.5104, 0.8012], ["O", 0.5176, 0.4211, 0.5054]]}, "structure_after_r2scan": {"lattice_angstrom": [[11.732, 0.135, 0.057], [0.135, 12.104, -0.282], [0.057, -0.282, 12.143]], "sites_fractional": [["O", 0.8276, 0.3102, 0.2487], ["O", 0.5558, 0.6068, 0.3964], ["Si", 0.842, 0.0814, 0.7181], ["O", 0.1832, 0.655, 0.9572], ["Si", 0.2087, 0.7592, 0.0412], ["O", 0.1622, 0.4033, 0.3538], ["O", 0.8863, 0.2002, 0.7641], ["Si", 0.8147, 0.5197, 0.8952], ["Be", 0.0772, 0.9653, 0.3596], ["O", 0.0737, 0.604, 0.4395], ["O", 0.5962, 0.3464, 0.7032], ["O", 0.5962, 0.8119, 0.3587], ["Si", 0.8046, 0.2437, 0.1326], ["Be", 0.1517, 0.5049, 0.4438], ["O", 0.6754, 0.9506, 0.2362], ["Be", 0.3823, 0.0882, 0.0464], ["O", 0.0775, 0.8425, 0.3431], ["O", 0.6527, 0.4146, 0.3358], ["O", 0.8053, 0.53, 0.2352], ["Be", 0.2767, 0.3677, 0.6055], ["O", 0.056, 0.3346, 0.7427], ["O", 0.9474, 0.6949, 0.2456], ["O", 0.7887, 0.0134, 0.8158], ["Si", 0.0425, 0.7882, 0.2283], ["O", 0.8163, 0.1121, 0.1457], ["O", 0.9417, 0.9565, 0.9547], ["Be", 0.1557, 0.2917, 0.4238], ["O", 0.8848, 0.362, 0.6114], ["O", 0.3002, 0.0895, 0.1664], ["O", 0.0428, 0.2416, 0.3961], ["O", 0.7702, 0.8782, 0.6102], ["Be", 0.5188, 0.0336, 0.557], ["Si", 0.9556, 0.2751, 0.679], ["O", 0.1125, 0.6665, 0.642], ["O", 0.8331, 0.1511, 0.4279], ["O", 0.7511, 0.8448, 0.9426], ["Be", 0.0681, 0.0522, 0.5811], ["Si", 0.1484, 0.3745, 0.217], ["O", 0.4617, 0.5917, 0.0589], ["O", 0.3361, 0.3799, 0.7102], ["Si", 0.6695, 0.7496, 0.885], ["O", 0.7503, 0.1085, 0.6254], ["Si", 0.6409, 0.8406, 0.6424], ["O", 0.2125, 0.4835, 0.5658], ["O", 0.2427, 0.2702, 0.5231], ["O", 0.4833, 0.0503, 0.288], ["Si", 0.397, 0.3736, 0.1989], ["O", 0.4025, 0.2577, 0.2592], ["Si", 0.1968, 0.5693, 0.675], ["O", 0.3256, 0.0539, 0.9461], ["Si", 0.9685, 0.1538, 0.4518], ["O", 0.5531, 0.939, 0.6255], ["Si", 0.0143, 0.6605, 0.5475], ["Si", 0.847, 0.9074, 0.8746], ["O", 0.8767, 0.5005, 0.015], ["O", 0.9008, 0.2869, 0.0499], ["O", 0.7267, 0.4186, 0.8729], ["O", 0.4405, 0.4614, 0.292], ["O", 0.5251, 0.7935, 0.1541], ["Si", 0.8422, 0.4716, 0.5509], ["Si", 0.5383, 0.476, 0.3832], ["O", 0.1433, 0.8647, 0.9928], ["O", 0.1516, 0.7338, 0.1588], ["O", 0.6466, 0.7871, 0.7617], ["O", 0.3432, 0.7786, 0.0431], ["Si", 0.6072, 0.3707, 0.8348], ["Si", 0.2904, 0.1351, 0.519], ["O", 0.7067, 0.4803, 0.5779], ["O", 0.7384, 0.6333, 0.8948], ["O", 0.0927, 0.0647, 0.0672], ["Si", 0.4696, 0.722, 0.0506], ["O", 0.9685, 0.7889, 0.5576], ["O", 0.909, 0.5827, 0.5838], ["Be", 0.2317, 0.1028, 0.8927], ["Si", 0.6157, 0.3796, 0.5778], ["Si", 0.5555, 0.254, 0.0356], ["O", 0.9848, 0.8819, 0.1476], ["O", 0.143, 0.2425, 0.1934], ["O", 0.5478, 0.7502, 0.9455], ["O", 0.0546, 0.3849, 0.9351], ["O", 0.627, 0.0586, 0.4542], ["O", 0.2693, 0.412, 0.1658], ["O", 0.3142, 0.4752, 0.9209], ["Be", 0.026, 0.449, 0.8176], ["Si", 0.3758, 0.1286, 0.2783], ["O", 0.9027, 0.8257, 0.7755], ["Si", 0.6368, 0.7072, 0.431], ["Si", 0.2378, 0.57, 0.8688], ["O", 0.0148, 0.0266, 0.4593], ["O", 0.4953, 0.145, 0.0673], ["O", 0.1091, 0.0427, 0.2735], ["Si", 0.7186, 0.1464, 0.5038], ["O", 0.299, 0.6166, 0.7555], ["O", 0.7365, 0.7375, 0.1934], ["O", 0.1407, 0.1702, 0.8548], ["O", 0.6637, 0.2687, 0.5123], ["O", 0.9476, 0.995, 0.6624], ["O", 0.7696, 0.6798, 0.3937], ["O", 0.4184, 0.1128, 0.5558], ["O", 0.1962, 0.0634, 0.577], ["Si", 0.0407, 0.943, 0.0434], ["Be", 0.0951, 0.2811, 0.8559], ["Be", 0.4394, 0.4898, 0.9857], ["O", 0.6758, 0.274, 0.0965], ["Si", 0.1563, 0.1094, 0.1775], ["O", 0.9964, 0.179, 0.5868], ["O", 0.6185, 0.7351, 0.5585], ["O", 0.8601, 0.4416, 0.4208], ["O", 0.47, 0.3654, 0.0796], ["O", 0.2893, 0.1229, 0.3819], ["O", 0.1361, 0.5183, 0.7882], ["O", 0.5789, 0.2628, 0.904], ["Be", 0.5928, 0.0189, 0.3355], ["Be", 0.3843, 0.4237, 0.8122], ["O", 0.5026, 0.4556, 0.8676], ["O", 0.0421, 0.4303, 0.1537], ["Be", 0.7598, 0.0157, 0.176], ["Si", 0.8195, 0.6597, 0.2667], ["Si", 0.8996, 0.8637, 0.6485], ["Si", 0.7871, 0.4243, 0.3101], ["Si", 0.6313, 0.8195, 0.2296], ["Si", 0.9686, 0.4022, 0.0411], ["O", 0.9129, 0.5096, 0.8051], ["O", 0.5097, 0.4244, 0.5031]]}, "run_times": ["r²SCAN and HSE06 on the channel in our DFT code, 2 runs (3 to 12 atoms): 8 to 30 s each on 16 vCPUs (AMD EPYC, Intel Xeon).", "melt, quench and vibrations of the glass with PET-MAD, 6 runs (124 atoms): 3,229 to 3,577 s each on 4 vCPUs (AMD EPYC).", "r²SCAN relaxation of the glass in our DFT code, 6 runs (124 atoms): 152 to 653 s each on 16 vCPUs (AMD EPYC).", "levels of the glass in our DFT code, once with HSE06 and twice with dielectric-dependent PBE0, 6 runs (124 atoms): 196 to 462 s each on 16 vCPUs (AMD EPYC, Intel Xeon).", "melt and quench of the film with PET-MAD, 16 runs (147 atoms): 2,085 to 3,299 s each on 4 vCPUs (AMD EPYC).", "relaxation of the sheet on the film with PET-MAD and D3, 16 runs (183 atoms): 360 to 866 s each on 4 vCPUs (AMD EPYC).", "r²SCAN+rVV10 relaxation of the stack in our DFT code, 16 runs (183 atoms): 58 to 315 s each on 16 vCPUs (AMD EPYC, Intel Xeon)."]}